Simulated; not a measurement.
{"formula": "Ac(HF)(BF4)2F", "space_group": "P2_1/m", "property": "refractive index and optical absorption", "method": {"name": "r²SCAN by independent particles, moved to HSE06's gap, without excitons, local fields, phonons or spin–orbit coupling", "program": "dft", "known_error": "In our tests on 54 crystals with direct gaps over 1.2 eV, it missed the refractive index measured below the gap by 3% on average, while Abbe numbers were about a quarter too high, and absorption near the edge was often only half the measured."}, "notes": ["The onsets rest on HSE06's gap, which is too narrow in such halides, and leave out excitons, which lower a real edge and so take back part of that error. In our tests on five, that gap lay from 1.5 eV under the measured edge of absorption to 0.3 above it.", "The remaining notes are on the crystal's structure and ground state.", "The gap of a halide in r²SCAN is typically 25 to 35% too narrow, by our tests."], "structure": {"cell": {"a": 7.436, "b": 6.179, "c": 8.927, "beta": 112.6}, "sites": [["Ac", "2e", 0.2385, 0.25, 0.1603], ["B", "2e", 0.4226, 0.25, 0.8088], ["B", "2e", 0.7403, 0.25, 0.5488], ["H", "2e", 0.9474, 0.25, 0.3734], ["F", "2a", 0, 0, 0], ["F", "2e", 0.2868, 0.25, 0.8847], ["F", "2e", 0.3326, 0.25, 0.6444], ["F", "2e", 0.5872, 0.25, 0.3964], ["F", "2e", 0.9183, 0.25, 0.5302], ["F", "2e", 0.9589, 0.25, 0.2697], ["F", "4f", 0.2723, 0.5653, 0.3647], ["F", "4f", 0.4569, 0.5652, 0.1356]], "relaxed_in": "r²SCAN", "starting_structure": "a guess, made by putting other elements into another crystal's structure, and relaxing or resizing it with learned potentials"}, "values": {"refractive_index_at_long_wavelengths": 1.38, "electronic_permittivity": 1.91, "refractive_index_at_589_nm": 1.39, "birefringence_at_long_wavelengths": 0.007, "birefringence_at_589_nm": 0.007, "abbe_number": 130, "onset_of_direct_absorption_at_1_per_μm_eV": 10.53, "onset_above_band_gap_eV": 0.48, "onset_of_direct_absorption_at_10_per_μm_eV": 11.37, "direct_absorption_at_589_nm_per_μm": 0, "efficiency_of_an_ideal_solar_cell_0.5_μm_thick_by_direct_absorption_percent": 0.0}, "ground_state": {"method": "r²SCAN", "program": "dft", "energy_above_hull_meV_per_atom": 0, "magnetic_order": "none"}, "notes_on_the_results": {"notes": ["Every transition is moved up by 1.33 eV, which makes the least direct gap 10.06 eV, as in HSE06. That is also its band gap, to within 0.02 eV.", "The transition across r²SCAN's least direct gap, at Γ, is weak: its Kane energy 2|p|²/m is 0.14 eV, as a mean over polarisations. The first transition at that point whose mean Kane energy is 1 eV or more lies 0.43 eV higher.", "Direct absorption that is under 1 per μm, but can still matter in a thick piece, begins at the least direct gap of 10.06 eV.", "The polarisations' onsets lie close together: their spread, from where one reaches 1 per μm to where all do, is 0.07 eV.", "Up to 17 eV, the mean ε₂, smoothed, has peaks of 1.6 at 12.6 eV and 2.0 at 14.2 eV."]}, "run_times": {"this_property": ["HSE06 single point with band energies (28 atoms, 18 k-points, bands at 1 k-point): 96 s on 32 vCPUs (Intel Xeon).", "r²SCAN single point with independent-particle optics (28 atoms, 48 k-points, 129 empty bands): 20 min on 4 vCPUs (Intel Xeon).", "r²SCAN single point with independent-particle optics (28 atoms, 48 k-points, 1 k-point for the optics, 96 empty bands): 29 s on 16 vCPUs (AMD EPYC).", "Together these used 2.3 vCPU-hours."]}}